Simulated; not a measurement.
{"material": "Sn(100) on Ni₂Si(100) (Co₂Si structure)", "family": "metal films on silicides and a germanide", "design": {"metal": "Sn(100)", "substrate": "Ni2Si(100)"}, "interface": "Sn(100) on Ni₂Si(100) (Co₂Si structure)", "metal_structure": "β-tin", "model": "A clean film on a clean face, at 0 K. It is strained to a common cell with at least six of its atoms to a layer, and never to a smaller one or a multiple of that, even where the two lattices match, so it usually meets the face at many different sites. The work of adhesion is the work to part them, or twice the metal's surface energy if that is less. The contact angle follows from it by the Young–Dupré equation.", "method": "r²SCAN+rVV10 with PAW at 450 eV, in the DFT code. The learned potential PET-MAD searched for the face's reconstruction and the film's placing, and DFT relaxed the lowest that it found, with the ceramic's lower half held and the film's outer layers rigid. There is no dipole correction. Each material's crystal and surface energy, and an insulator's band edges, were calculated once beforehand, and aren't among this design's timed runs.", "check_against_measurements": {"summary": "No measurement of wetting was found for these crystals, so the values are unchecked. On insulating oxides and halides, the same method's changes were 0.73 J/m² off, against 0.84 for predicting none.", "properties": {}}, "caution": "Some of these results are doubtful; see the notes after them.", "work_of_adhesion_J_per_m2": 1.19, "work_to_part_J_per_m2": 2.15, "work_to_part_before_sides_relax_J_per_m2": 2.65, "work_to_part_by_PET_MAD_J_per_m2": 1.82, "given_back_as_sides_relax_J_per_m2": {"film": 0.27, "ceramic": 0.22}, "contact_angle_degrees": 0, "metal_surface_energy_J_per_m2": 0.59, "ceramic_surface_energy_mean_of_both_faces_J_per_m2": 2.29, "first_layer_above_highest_ceramic_atom_angstrom": 1.72, "first_layer_to_nearest_ceramic_atom": {"Sn–Ni": {"least_angstrom": 2.52, "mean_angstrom": 2.57, "film_atoms": 8, "film_atoms_near_the_least": 8, "near_means_within_angstrom": 0.35}, "Sn–Si": {"least_angstrom": 2.87, "mean_angstrom": 3.16, "film_atoms": 8, "film_atoms_near_the_least": 6, "near_means_within_angstrom": 0.35}}, "in_the_top_angstrom_of_a_cell_of_the_bare_face": "2 Ni and 2 Si", "area_angstrom2": 77.5, "film_principal_strains": [0.066, -0.0179], "angle_as_laid_between_film_shortest_in_plane_bond_and_face_shortest_repeat_degrees": 46.5, "k_mesh": [4, 3, 1], "crystals": ["Ni₂Si is indexed in Pnma, with a = 4.908 Å, b = 3.693 Å, c = 6.997 Å, as DFT relaxed it. It started from the Crystallography Open Database's entry 2310985, which PET-MAD relaxed first."], "structure_relaxed_by_PET_MAD": {"cell_angstrom": [[0.0, 6.997, 0.0], [-11.08, 0.0, 0.0], [0.0, 0.0, 30.752]], "elements": ["Ni", "Ni", "Ni", "Ni", "Ni", "Ni", "Si", "Si", "Si", "Si", "Si", "Si", "Ni", "Ni", "Ni", "Ni", "Ni", "Ni", "Ni", "Ni", "Ni", "Ni", "Ni", "Ni", "Si", "Si", "Si", "Si", "Si", "Si", "Ni", "Ni", "Ni", "Ni", "Ni", "Ni", "Ni", "Ni", "Ni", "Ni", "Ni", "Ni", "Si", "Si", "Si", "Si", "Si", "Si", "Ni", "Ni", "Ni", "Ni", "Ni", "Ni", "Ni", "Ni", "Ni", "Ni", "Ni", "Ni", "Si", "Si", "Si", "Si", "Si", "Si", "Ni", "Ni", "Ni", "Ni", "Ni", "Ni", "Sn", "Sn", "Sn", "Sn", "Sn", "Sn", "Sn", "Sn", "Sn", "Sn", "Sn", "Sn", "Sn", "Sn", "Sn", "Sn", "Sn", "Sn", "Sn", "Sn", "Sn", "Sn", "Sn", "Sn", "Sn", "Sn", "Sn", "Sn", "Sn", "Sn", "Sn", "Sn"], "positions_angstrom": [[-6.466, 2.156, 5.5], [-2.773, 2.156, 5.5], [-10.159, 2.156, 5.5], [-6.466, 6.636, 6.156], [-2.772, 6.636, 6.156], [-10.159, 6.636, 6.156], [-6.465, 4.346, 6.143], [-2.772, 4.346, 6.143], [-10.159, 4.346, 6.143], [-4.619, 0.926, 6.118], [-0.926, 0.926, 6.118], [-8.312, 0.926, 6.118], [-4.619, 3.131, 6.807], [-0.926, 3.131, 6.807], [-8.312, 3.131, 6.807], [-4.619, 5.539, 7.31], [-0.926, 5.539, 7.31], [-8.312, 5.539, 7.31], [-6.465, 1.484, 7.817], [-2.772, 1.484, 7.817], [-10.158, 1.484, 7.817], [-6.464, 3.96, 8.434], [-2.771, 3.96, 8.434], [-10.157, 3.96, 8.434], [-6.465, 6.26, 8.528], [-2.772, 6.26, 8.528], [-10.159, 6.26, 8.528], [-4.617, 2.696, 9.004], [-0.924, 2.696, 9.004], [-8.31, 2.696, 9.004], [-4.618, 0.438, 9.233], [-0.925, 0.438, 9.233], [-8.312, 0.438, 9.233], [-4.616, 4.945, 9.813], [-0.923, 4.945, 9.813], [-8.31, 4.945, 9.813], [-6.465, 1.974, 10.264], [-2.772, 1.966, 10.273], [-10.158, 1.978, 10.267], [-6.47, 6.516, 10.838], [-2.77, 6.502, 10.859], [-10.154, 6.517, 10.832], [-6.463, 4.244, 10.995], [-2.769, 4.233, 10.979], [-10.157, 4.247, 11.005], [-4.608, 0.714, 11.51], [-0.931, 0.713, 11.506], [-8.314, 0.707, 11.548], [-4.618, 3.017, 11.61], [-0.925, 3.017, 11.614], [-8.311, 3.011, 11.598], [-4.642, 5.493, 12.284], [-0.896, 5.496, 12.29], [-8.321, 5.461, 12.274], [-6.426, 1.348, 12.76], [-2.764, 1.359, 12.778], [-10.207, 1.342, 12.766], [-6.467, 3.817, 13.247], [-2.776, 3.839, 13.228], [-10.16, 3.812, 13.26], [-6.459, 6.076, 13.707], [-2.769, 6.065, 13.633], [-10.168, 6.068, 13.73], [-4.62, 2.587, 13.86], [-0.928, 2.583, 13.862], [-8.308, 2.544, 13.832], [-4.582, 0.347, 14.184], [-0.955, 0.342, 14.225], [-8.315, 0.286, 14.043], [-4.619, 4.808, 14.675], [-0.951, 4.803, 14.682], [-8.31, 4.734, 14.662], [-8.337, 8.29, 16.417], [-6.282, 10.477, 16.117], [-11.406, 6.499, 16.572], [-13.879, 11.214, 16.363], [-10.36, 10.489, 16.122], [-8.272, 12.504, 17.084], [-13.841, 8.279, 15.958], [-16.302, 6.575, 16.52], [-9.112, 11.325, 19.611], [-5.976, 6.269, 19.426], [-11.693, 9.798, 19.372], [-14.347, 8.014, 19.327], [-8.036, 8.514, 19.45], [-16.462, 10.26, 19.342], [-10.803, 6.905, 19.485], [-13.72, 12.013, 19.335], [-8.857, 8.04, 22.318], [-6.087, 9.79, 22.318], [-11.627, 6.291, 22.318], [-14.397, 11.539, 22.318], [-10.935, 10.227, 22.318], [-8.165, 11.976, 22.318], [-13.705, 8.478, 22.318], [-16.475, 6.729, 22.318], [-8.857, 11.539, 25.252], [-6.087, 6.291, 25.252], [-11.627, 9.79, 25.252], [-14.397, 8.04, 25.252], [-8.165, 8.478, 25.252], [-16.475, 10.227, 25.252], [-10.935, 6.729, 25.252], [-13.705, 11.976, 25.252]]}, "structure_relaxed_by_DFT": {"cell_angstrom": [[0.0, 6.997, 0.0], [-11.08, 0.0, 0.0], [0.0, 0.0, 30.752]], "elements": ["Ni", "Ni", "Ni", "Ni", "Ni", "Ni", "Si", "Si", "Si", "Si", "Si", "Si", "Ni", "Ni", "Ni", "Ni", "Ni", "Ni", "Ni", "Ni", "Ni", "Ni", "Ni", "Ni", "Si", "Si", "Si", "Si", "Si", "Si", "Ni", "Ni", "Ni", "Ni", "Ni", "Ni", "Ni", "Ni", "Ni", "Ni", "Ni", "Ni", "Si", "Si", "Si", "Si", "Si", "Si", "Ni", "Ni", "Ni", "Ni", "Ni", "Ni", "Ni", "Ni", "Ni", "Ni", "Ni", "Ni", "Si", "Si", "Si", "Si", "Si", "Si", "Ni", "Ni", "Ni", "Ni", "Ni", "Ni", "Sn", "Sn", "Sn", "Sn", "Sn", "Sn", "Sn", "Sn", "Sn", "Sn", "Sn", "Sn", "Sn", "Sn", "Sn", "Sn", "Sn", "Sn", "Sn", "Sn", "Sn", "Sn", "Sn", "Sn", "Sn", "Sn", "Sn", "Sn", "Sn", "Sn", "Sn", "Sn"], "positions_angstrom": [[-6.466, 2.156, 5.5], [-2.773, 2.156, 5.5], [-10.159, 2.156, 5.5], [-6.466, 6.636, 6.156], [-2.772, 6.636, 6.156], [-10.159, 6.636, 6.156], [-6.465, 4.346, 6.143], [-2.772, 4.346, 6.143], [-10.159, 4.346, 6.143], [-4.619, 0.926, 6.118], [-0.926, 0.926, 6.118], [-8.312, 0.926, 6.118], [-4.619, 3.131, 6.807], [-0.926, 3.131, 6.807], [-8.312, 3.131, 6.807], [-4.619, 5.539, 7.31], [-0.926, 5.539, 7.31], [-8.312, 5.539, 7.31], [-6.465, 1.484, 7.817], [-2.772, 1.484, 7.817], [-10.158, 1.484, 7.817], [-6.464, 3.96, 8.434], [-2.771, 3.96, 8.434], [-10.157, 3.96, 8.434], [-6.465, 6.26, 8.528], [-2.772, 6.26, 8.528], [-10.159, 6.26, 8.528], [-4.617, 2.696, 9.004], [-0.924, 2.696, 9.004], [-8.31, 2.696, 9.004], [-4.618, 0.438, 9.233], [-0.925, 0.438, 9.233], [-8.312, 0.438, 9.233], [-4.616, 4.945, 9.813], [-0.923, 4.945, 9.813], [-8.31, 4.945, 9.813], [-6.461, 2.032, 10.275], [-2.771, 2.039, 10.282], [-10.163, 2.034, 10.285], [-6.47, 6.54, 10.833], [-2.769, 6.535, 10.828], [-10.16, 6.536, 10.814], [-6.466, 4.289, 11.019], [-2.769, 4.29, 11.027], [-10.162, 4.291, 11.034], [-4.603, 0.758, 11.471], [-0.935, 0.759, 11.449], [-8.324, 0.742, 11.512], [-4.617, 3.057, 11.611], [-0.93, 3.058, 11.625], [-8.313, 3.046, 11.587], [-4.619, 5.558, 12.286], [-0.903, 5.576, 12.308], [-8.338, 5.517, 12.265], [-6.423, 1.349, 12.733], [-2.745, 1.347, 12.755], [-10.232, 1.308, 12.761], [-6.472, 3.833, 13.226], [-2.781, 3.843, 13.243], [-10.169, 3.818, 13.243], [-6.461, 6.101, 13.642], [-2.766, 6.08, 13.649], [-10.178, 6.073, 13.766], [-4.638, 2.613, 13.847], [-0.925, 2.576, 13.858], [-8.319, 2.54, 13.799], [-4.565, 0.387, 14.191], [-0.974, 0.357, 14.317], [-8.316, 0.297, 14.023], [-4.644, 4.846, 14.668], [-0.949, 4.786, 14.677], [-8.313, 4.724, 14.617], [-8.203, 8.336, 16.402], [-6.295, 10.587, 16.144], [-11.546, 6.37, 16.659], [-13.919, 11.128, 16.27], [-10.386, 10.397, 16.129], [-8.431, 12.54, 17.001], [-13.864, 8.243, 16.056], [-16.427, 6.667, 16.481], [-9.189, 11.313, 19.521], [-6.046, 6.215, 19.332], [-11.743, 9.82, 19.144], [-14.383, 7.909, 19.167], [-7.931, 8.607, 19.325], [-16.367, 10.262, 19.122], [-10.602, 7.069, 19.43], [-13.815, 11.927, 19.131], [-8.83, 8.074, 22.162], [-6.06, 9.823, 22.162], [-11.6, 6.325, 22.162], [-14.37, 11.572, 22.162], [-10.908, 10.26, 22.162], [-8.138, 12.01, 22.162], [-13.678, 8.511, 22.162], [-16.448, 6.762, 22.162], [-8.83, 11.572, 25.095], [-6.06, 6.325, 25.095], [-11.6, 9.823, 25.095], [-14.37, 8.074, 25.095], [-8.138, 8.511, 25.095], [-16.448, 10.261, 25.095], [-10.908, 6.762, 25.095], [-13.678, 12.01, 25.095]]}, "work_of_adhesion_is_capped": "The calculated work to part is larger than the metal's own work of cohesion, so the work of adhesion is the latter. The work to part is the interface's, and a margin of under about 0.1 J/m² doesn't settle which would break first.", "notes_on_the_results": {"warnings": ["The first layer's atoms have moved sideways against one another by 0.5 Å in rms, so that layer has turned or rearranged under the rest of the film, and the results are for that structure. In PET-MAD this placing takes 1.82 J/m² to part, against a median of 1.76 for all 16."]}, "run_times": ["search of a film's placings with PET-MAD (104 atoms): 70 s on 16 vCPUs (AMD EPYC).", "r²SCAN+rVV10 relaxation of a slab, 5 runs (32 to 104 atoms): 89 to 891 s each on 16 vCPUs (AMD EPYC, Intel Xeon)."]}